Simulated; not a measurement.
{"formula": "SrMoO3", "space_group": "C2/m", "property": "core-level binding energy in X-ray photoemission", "of": {"line": "Mo 3d5/2"}, "method": {"name": "HSE06 without the valence electrons' spin–orbit coupling, with a core electron taken out of one atom in a supercell of 80 atoms, and the valence electrons relaxed (ΔSCF)", "program": "dft", "known_error": "In our tests without moments, this calculation in HSE06 put 15 measured lines of elements past Ti too low by 0.4 to 2.8 eV, so only differences between one element's crystals should be set against measurements."}, "notes": ["The spins were started in the crystal's antiferromagnetic order, but without its U. The calculated moment on Mo, if it is real, would split the line into a multiplet. The hole's spin is lined up with it in the cheaper way, and only that one energy is given. Whether the hole leaves its atom in the same spin state isn't checked.", "Counted from the valence band's top, an energy tells as much of that top as of the atom's charge, and a spectrum that is counted from the Fermi level would lie higher.", "The energies are the calculation's own, with no measured line to set their scale. In the supercell, the DFT code's search for a lower state of the electrons was off. Satellites, vibrations and surfaces are left out.", "The remaining notes are on the crystal's structure and ground state.", "The gap in r²SCAN+U may be too narrow, but a U on Mo or W can also open a gap in a crystal that is really a metal.", "r²SCAN+U can choose the wrong magnetic order, or give one to a crystal that really has none.", "With a U, an order of the d orbitals can distort a crystal far more than it really does."], "caution": "The crystal's structure or ground state is in some doubt; see the notes after the results.", "structure": {"cell": {"a": 7.874, "b": 8.086, "c": 5.596, "beta": 133.94}, "sites": [["Sr", "4i", 0.2489, 0, 0.4986], ["Mo", "4e", 0.25, 0.25, 0], ["O", "4g", 0, 0.2223, 0], ["O", "4h", 0, 0.2142, 0.5], ["O", "4i", 0.3062, 0, 0.0582]], "relaxed_in": "r²SCAN+U (U = 2.7 eV on Mo)", "starting_structure": "a calculated one from the Materials Project"}, "values": {"binding_energy_from_the_valence_band_top_eV": 227.55, "counted_from": "the valence band's top"}, "ground_state": {"method": "r²SCAN+U", "program": "dft", "energy_above_hull_meV_per_atom": 9, "magnetic_order": "antiferromagnetic"}, "notes_on_the_results": {"notes": ["The hole leaves the supercell charged. The DFT code adds 0.25 eV for its periodic images, with the electrons' permittivity of 6.4 to 13.2 that it gives in PBEsol+U.", "The remaining notes are on the crystal's structure and ground state.", "The crystal's relaxation began in space group Imma with 10 atoms in the primitive cell, and didn't keep that symmetry.", "The crystal lies 9 meV per atom above another structure of this formula, one from the Materials Project in space group P-1.", "Against the structure on which the magnetic orders were first compared, the lowest one's relaxation strains the crystal by up to 1.3% and shifts atoms by up to 0.09 Å."]}, "run_times": {"this_property": ["HSE06 single point (20 atoms, 32 k-points, spin-polarised): 2.7 min on 16 vCPUs (AMD EPYC).", "PBEsol+U DFPT permittivity and Born charges with their ground state (20 atoms, 147 k-points, 600-point k-mesh for the field's response in a reduced basis, spin-polarised): 4.2 min on 32 vCPUs (AMD EPYC).", "pydefect, image-charge correction: 1 s on 4 vCPUs (Intel Xeon).", "HSE06 ΔSCF core-level binding energy from a ground state and a core-hole run (80 atoms, 2×2×2 k-mesh, spin-polarised): 3.0 h on 32 vCPUs (Intel Xeon).", "r²SCAN+U single point (20 atoms, 32 k-points, spin-polarised): 12 s on 4 vCPUs (AMD EPYC).", "r²SCAN+U single point (20 atoms, 96 k-points, spin-polarised): 12 s on 16 vCPUs (AMD EPYC).", "r²SCAN single point (20 atoms, 32 k-points, spin-polarised): 26 s on 4 vCPUs (AMD EPYC).", "r²SCAN ΔSCF core-level binding energy from a ground state and a core-hole run (40 atoms, 48 k-points, spin-polarised): 3.3 min on 16 vCPUs (AMD EPYC).", "Together these used 101 vCPU-hours."]}}